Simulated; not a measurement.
{"formula": "YCu3(OH)6Cl3", "space_group": "P-3m1", "property": "lattice thermal conductivity", "of": {"temperature_K": 300}, "method": {"name": "the phonons' Boltzmann equation with three-phonon, four-phonon and isotope scattering but none by spins, and wave-like tunnelling between branches, on forces from r²SCAN", "program": "The DFT code, and phono3py 4.13, with our own scripts for the force constants, the four-phonon rates and the isotopes' scattering", "known_error": "In our test of r²SCAN near 300 K on 44 crystals that are bonded in three dimensions, it lay typically 13% above single crystals' measured values and 50% above polycrystals', and one in ten was off by a factor of 2. None of those was a metal or a magnet, or held hydrogen. Our first tests had four-phonon rates from the quartic constants alone. With this record's method, on r²SCAN's or r²SCAN+rVV10's forces from the DFT code, 68 crystals' conductivities near 300 K lay a median of 12% above their measured values, and missed them by a factor of 1.3 on average. Most of those have no molecular ion."}, "notes": ["The crystal is taken as perfectly ordered, and any mixing of its elements on one kind of site, as in a solid solution, would usually lower the conductivity, and greatly if their masses differ widely.", "The conductivity is a mean over directions, for the perfect lattice as it is at 0 K, whether or not that survives to this temperature.", "The force constants were fitted to the forces in 38 randomly displaced supercells, with Born charges found by perturbation theory with PBEsol+U, on the crystal as relaxed in that, with a U of 7 eV on Cu.", "The strongest bonds set the cubic forces' share, which says little of a loosely held atom.", "The carriers' medians are weighted by the heat that each mode carries, and that of the free path needn't be the product of the other two. These medians follow whichever modes still carry the heat, so more scattering can raise them.", "The carriers' speed along a direction is only its part that way, and the figures that name no direction are of the mean.", "Branches are counted from the lowest at each wavevector.", "The phonons' mesh has 343 wavevectors, and a listed mode's share of the heat is that of all its equivalent wavevectors together. The modes nearest Γ also stand for the longer waves that the mesh misses, so their shares, and those of the lowest frequencies, depend on the mesh. The four-phonon rates are sampled at random, so the lifetime and share of a mode that is scattered mostly that way can be far off.", "Tunnelling between branches is in the conductivity, and is left out of the shares of the heat and of the medians.", "Hydrogen's zero-point motion is large, and its effect on the force constants is left out. In our test, r²SCAN gave LiH 1.5 times its measured conductivity, and NaH 3 times a pressed pellet's.", "An element's sites are numbered in the order in which the structure lists them.", "The heat capacity and the diffusivity too are the vibrations' alone.", "Wavevectors q are in the reciprocal axes of the conventional cell.", "The remaining notes are on the crystal's structure and ground state.", "r²SCAN can choose the wrong magnetic order, or give one to a crystal that really has none."], "caution": "The crystal's structure or ground state is in some doubt; see the notes after the results.", "structure": {"cell": {"a": 6.765, "c": 5.587}, "sites": [["Y", "1a", 0, 0, 0], ["Cu", "3e", 0.5, 0, 0], ["O", "6i", 0.1915, 0.8085, 0.1321], ["H", "6i", 0.2071, 0.7929, 0.3037], ["Cl", "1b", 0, 0, 0.5], ["Cl", "2d", "1/3", "2/3", 0.6286]], "relaxed_in": "r²SCAN", "starting_structure": "a calculated one from the Open Quantum Materials Database"}, "values": {"conductivity_W_per_m_K": 2.2, "conductivity_by_axis_W_per_m_K": {"a": 2.7, "b": 2.7, "c": 1.2}, "isotopically_pure_conductivity_W_per_m_K": 2.2, "conductivity_in_100_nm_grains_W_per_m_K": 1.8, "conductivity_by_axis_within_one_100_nm_grain_W_per_m_K": {"a": 2.2, "b": 2.2, "c": 1.0}, "frequency_below_which_heat_is_carried_in_100_nm_grains_cm-1": {"50%": 73, "90%": 232}, "percent_of_heat_by_the_lowest_three_branches_in_100_nm_grains": 51, "lattice_thermal_diffusivity_mm2_per_s": 0.95, "isochoric_heat_capacity_MJ_per_m3_K": 2.31, "heat_carriers": {"median_free_path_nm": 9.7, "median_speed_km_per_s": 2.7, "median_lifetime_ps": 3.2, "percent_of_heat_capacity_that_carries_half_the_heat": 0.94}, "heat_carriers_along_the_best_direction": {"median_speed_km_per_s": 2.3, "median_lifetime_ps": 3.6, "percent_of_heat_capacity_that_carries_half_the_heat": 0.5}, "heat_carriers_along_the_worst_direction": {"median_speed_km_per_s": 2.0, "median_lifetime_ps": 2.7, "percent_of_heat_capacity_that_carries_half_the_heat": 0.58}, "frequency_below_which_heat_is_carried_cm-1": {"50%": 55, "90%": 215}, "percent_of_heat_by_frequency_cm-1": {"0 to 50": 44, "50 to 100": 23, "100 to 150": 11, "150 to 200": 9, "200 to 250": 5, "250 to 300": 0, "300 to 350": 1, "350 to 400": 2, "400 to 450": 2, "over 450": 3}, "percent_of_heat_by_branch": {"1": 18, "2": 24, "3": 18, "4": 1, "5": 2, "6": 2, "7 to 57": 35}, "modes_that_carry_the_most_heat": [{"branch": 3, "at": "q = (1/7, 0, 0)", "equivalent_wavevectors": 6, "frequency_cm-1": 47, "speed_km_per_s": 5.6, "lifetime_ps": 12, "percent_of_heat": 11.6}, {"branch": 2, "at": "q = (1/7, 0, 0)", "equivalent_wavevectors": 6, "frequency_cm-1": 26, "speed_km_per_s": 3.1, "lifetime_ps": 30, "percent_of_heat": 8.9}, {"branch": 1, "at": "q = (0, 1/7, 1/7)", "equivalent_wavevectors": 6, "frequency_cm-1": 33, "speed_km_per_s": 2.9, "lifetime_ps": 25, "percent_of_heat": 6.0}, {"branch": 3, "at": "q = (1/7, 0, 1/7)", "equivalent_wavevectors": 6, "frequency_cm-1": 57, "speed_km_per_s": 4.2, "lifetime_ps": 4.8, "percent_of_heat": 2.3}, {"branch": 2, "at": "q = (1/7, 1/7, 0)", "equivalent_wavevectors": 6, "frequency_cm-1": 44, "speed_km_per_s": 2.9, "lifetime_ps": 11, "percent_of_heat": 2.2}, {"branch": 1, "at": "q = (1/7, 0, 0)", "equivalent_wavevectors": 6, "frequency_cm-1": 18, "speed_km_per_s": 2.0, "lifetime_ps": 18, "percent_of_heat": 2.2}, {"branch": 3, "at": "q = (0, 1/7, 1/7)", "equivalent_wavevectors": 6, "frequency_cm-1": 56, "speed_km_per_s": 4.1, "lifetime_ps": 4.7, "percent_of_heat": 2.2}, {"branch": 2, "at": "q = (1/7, 1/7, 1/7)", "equivalent_wavevectors": 12, "frequency_cm-1": 48, "speed_km_per_s": 2.7, "lifetime_ps": 6.2, "percent_of_heat": 2.1}], "heat_capacity_weighted_anharmonic_linewidth_percent_of_frequency": 3.4, "cubic_forces_at_classical_thermal_displacements_percent_of_harmonic": 18, "four_phonon_percent_of_heat_carrying_phonons_scattering": 21, "tunnelling_percent_of_conductivity": 16}, "ground_state": {"method": "r²SCAN", "program": "dft", "energy_above_hull_meV_per_atom": 0, "magnetic_order": "antiferromagnetic"}, "notes_on_the_results": {"notes": ["The isotopes' scattering is by Tamura's formula, with each atom's density of modes from our own sum over 17,543 wavevectors, in place of phono3py's widths.", "The four-phonon rates are our own sum of the golden rule. Beside the quartic constants, their amplitude has the cubic ones in second order, which cancel much of the quartic term where stiff bonds swing.", "Resonances, which the three-phonon rates already count, are subtracted from the four-phonon ones, and a rate that then falls below zero is set to zero.", "The forces are those of the antiferromagnetic state that was calculated, at 0 K. Its spins then have less symmetry than the crystal, so the fit averages the force constants over their domains, and misses the harmonic forces by 1.6%. Heat that the spins carry is left out, and so is their scattering of phonons. That scattering would lower the lattice's part, above all where the spins are disordered. In our test at 300 K, MnF₂, MnO and MnTe, and NiO and Fe₂O₃ with a U, came out at 0.7 to 1.4 times their measured conductivities, but Cr₂O₃ at 3.4 times.", "The mean conductivity may not be converged, since in the relaxation-time approximation it changes by 17% between a coarser mesh of phonons and this one.", "The values along a and b are rough, since in the relaxation-time approximation they change by 20% between a coarser mesh of phonons and this one.", "The conductivity would be 27% higher without four-phonon scattering, and unchanged in the relaxation-time approximation.", "Our own correction for the longest sound waves, which phono3py's mesh samples poorly, gives 13% of the conductivity.", "The grains' walls are taken to scatter every phonon. The conductivity in grains includes 0.34 W/(m K) of tunnelling, which was calculated again with the walls' scattering added to the modes' widths. The values by axis within one grain include tunnelling.", "Tunnelling isn't calculated again for the mean values without four-phonon scattering and with one isotope of each element, but is held at 0.34 W/(m K).", "By the fitted force constants, the lowest optical mode at Γ is 66 cm⁻¹, moving the atoms mostly perpendicular to c, with 54% of its kinetic energy on Cl (47% on Cl2) and 43% on Cu; and the lowest mode of the waves that double the cell, at M, is 38 cm⁻¹, moving the atoms mostly along c, with 58% of its kinetic energy on Y, 18% on Cu and 13% on O. Under 40 cm⁻¹ the fit can be off by tens of cm⁻¹, and can hide a weak instability. A mode can be low because its atoms are heavy, so these shares needn't show which atom is held most loosely.", "A separate calculation of its harmonic spectrum, by frozen waves, found no imaginary mode at its own wavevectors.", "The remaining notes are on the crystal's structure and ground state.", "A non-collinear magnetic order, of which none was calculated, is likely to be lower.", "In its magnetic order, a distortion shifts atoms by up to 0.03 Å, which is averaged out in the structure that is given.", "Without a U, the gap in r²SCAN of a compound with moments on an open d shell can be several times too narrow."]}, "run_times": {"this_property": ["Drawing of randomly displaced supercells: 4 s on 4 vCPUs (AMD EPYC).", "r²SCAN single point, 42 runs (spin-polarised): from 21 s (114 atoms, 4 k-points) to 2.0 min (190 atoms, 2×2×2 k-mesh) on 16 vCPUs (AMD EPYC), summing to 38 min.", "PBEsol+U single point, 2 runs (38 atoms, 24 k-points, spin-polarised): 30 to 37 s each on 4 vCPUs (AMD EPYC).", "PBEsol+U single point (38 atoms, 96 k-points, spin-polarised): 39 s on 16 vCPUs (AMD EPYC).", "PBEsol+U search for the lowest filling of the orbitals (38 atoms, 12 k-points, spin-polarised, light settings): 62 s on 4 vCPUs (AMD EPYC).", "PBEsol+U relaxation (38 atoms, 24 k-points, spin-polarised, 8 steps): 31 s on 16 vCPUs (AMD EPYC).", "PBEsol+U single point with band energies, 3 runs (38 atoms, 96 k-points, spin-polarised): from 43 s (bands at 10 k-points) to 71 s (bands at 64 k-points) on 16 vCPUs (AMD EPYC), summing to 2.7 min.", "PBEsol+U DFPT permittivity and Born charges with their ground state (38 atoms, 45 k-points, further k-points of its own for the field's response, spin-polarised): 3.2 min on 16 vCPUs (AMD EPYC).", "phono3py and our own script, phonon Boltzmann transport with three-phonon scattering and randomly sampled four-phonon processes, after a fit of force constants to given forces (19 atoms, 343 three-phonon q-points): 23 min on 16 vCPUs (AMD EPYC).", "Together these used 18 vCPU-hours."]}}